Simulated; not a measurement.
{"formula": "C15H15FN2OS", "space_group": "Cc", "property": "Bader charges", "method": {"name": "r²SCAN+rVV10, with Bader's analysis of the density", "program": "our DFT code", "known_error": "In our tests on over 100 crystals, our DFT code's and VASP's mean charges of an element differed by 0.01 e in the median, and by about 0.3 e at most, in perchlorates, where our DFT code's match a calculation with all the electrons."}, "notes": ["Sites are numbered by element in the order of the structure's list, and are given only where an element's atoms differ by 0.05 e or more.", "A Bader charge is not an oxidation state: in a salt it's usually smaller, and in an alloy it also counts how the atoms share the space.", "Our own script averages the atoms' charges, and gives any maximum of the density on a bond between two like atoms of a non-metal or metalloid to those atoms.", "The remaining notes are on the crystal's structure and ground state.", "In a crystal of molecules, the gap in r²SCAN+rVV10 was typically 35 to 45% narrower than by G₀W₀ in our tests."], "structure": {"cell": {"a": 10.716, "b": 13.888, "c": 9.341, "beta": 114.49}, "sites": [["C", "4a", 0, 0.0537, 0], ["C", "4a", 0.015, 0.171, 0.2147], ["C", "4a", 0.1402, 0.3088, 0.5883], ["C", "4a", 0.1603, 0.2143, 0.6415], ["C", "4a", 0.1644, 0.3836, 0.6958], ["C", "4a", 0.2064, 0.1929, 0.8009], ["C", "4a", 0.2095, 0.3612, 0.8526], ["C", "4a", 0.2344, 0.267, 0.9112], ["C", "4a", 0.3406, 0.1769, 0.1636], ["C", "4a", 0.3936, 0.1882, 0.3328], ["C", "4a", 0.4219, 0.1053, 0.4267], ["C", "4a", 0.4123, 0.3774, 0.3691], ["C", "4a", 0.4225, 0.2754, 0.427], ["C", "4a", 0.4689, 0.2578, 0.5836], ["C", "4a", 0.4799, 0.4315, 0.6506], ["H", "4a", 0.0435, 0.0177, 0.2405], ["H", "4a", 0.108, 0.0643, 0.0237], ["H", "4a", 0.126, 0.1782, 0.2847], ["H", "4a", 0.1057, 0.3252, 0.4643], ["H", "4a", 0.1413, 0.1555, 0.5589], ["H", "4a", 0.1479, 0.4583, 0.6592], ["H", "4a", 0.2196, 0.1192, 0.8405], ["H", "4a", 0.2786, 0.3169, 0.131], ["H", "4a", 0.3048, 0.4018, 0.3206], ["H", "4a", 0.3758, 0.0007, 0.2659], ["H", "4a", 0.3733, 0.4467, 0.6276], ["H", "4a", 0.401, 0.0387, 0.9552], ["H", "4a", 0.4461, 0.3813, 0.2736], ["H", "4a", 0.466, 0.3138, 0.7947], ["H", "4a", 0.4738, 0.4795, 0.9591], ["O", "4a", 0.3439, 0.0981, 0.1011], ["N", "4a", 0.2822, 0.2564, 0.0733], ["N", "4a", 0.4109, 0.0125, 0.3829], ["S", "4a", 0.4803, 0.1349, 0.624], ["F", "4a", 0.2313, 0.4331, 0.9585]], "relaxed_in": "r²SCAN+rVV10", "starting_structure": "a measured one from the Crystallography Open Database"}, "values": {"mean_charges_e": {"C": 0.17, "H": 0.12, "O": -1.26, "N": -1.31, "S": 0.17, "F": -0.69}, "charges_of_unlike_sites_e": {"C1": 0.02, "C2": 0.04, "C3": -0.01, "C4": -0.02, "C5": 0.03, "C6": -0.01, "C7": 0.46, "C8": 0.44, "C9": 1.43, "C10": 0.01, "C11": 0.38, "C12": 0.01, "C13": 0.01, "C14": -0.22, "C15": 0.03, "H1": 0.0, "H2": 0.03, "H3": 0.02, "H4": 0.05, "H5": 0.05, "H6": 0.08, "H7": 0.09, "H8": 0.45, "H9": 0.0, "H10": 0.48, "H11": 0.02, "H12": 0.5, "H13": 0.01, "H14": 0.02, "H15": 0.0}, "mean_basin_volumes_Å3": {"C": 9.3, "H": 5.9, "O": 15.6, "N": 15.0, "S": 26.0, "F": 15.2}}, "ground_state": {"method": "r²SCAN+rVV10", "program": "our DFT code", "energy_above_hull_meV_per_atom": 192, "magnetic_order": "none"}, "notes_on_the_results": {"notes": ["The remaining notes are on the crystal's structure and ground state.", "Its volume ends 7% smaller than in the measured structure from which it began. The calculation leaves out thermal and zero-point expansion."]}, "run_times": {"this_property": ["Our DFT code, r²SCAN+rVV10 single point with Bader charges (70 atoms, 84 k-points): 82 s on 16 vCPUs (Intel Xeon)."]}}